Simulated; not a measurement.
{"formula": "TiFe2Pd6", "space_group": "Fmmm", "property": "band gap", "method": {"name": "HSE06, without phonons or spin–orbit coupling", "program": "dft", "known_error": "In our tests HSE06 closed several narrow gaps, of up to 0.3 eV, and an optical one of 0.75 eV. A zero can also be false where the real crystal has a lower symmetry."}, "notes": ["The remaining notes are on the crystal's structure and ground state.", "r²SCAN puts the magnetic metals Cr, Fe and Co too low in energy beside many of their compounds, so one that has been made can seem unstable, most of all where that element is among its competing phases.", "r²SCAN can give a metal moments that are too large, or that the real one lacks, and can choose the wrong order."], "caution": "The crystal's structure or ground state is in some doubt; see the notes after the results.", "structure": {"cell": {"a": 4.399, "b": 9.09, "c": 13.17}, "sites": [["Ti", "4a", 0, 0, 0], ["Fe", "8i", 0, 0, 0.3322], ["Pd", "8h", 0, 0.3455, 0], ["Pd", "16m", 0, 0.1539, 0.1662]], "relaxed_in": "r²SCAN", "starting_structure": "a calculated one from the Alexandria database"}, "values": {"band_gap_eV": 0.0}, "ground_state": {"method": "r²SCAN", "program": "dft", "energy_above_hull_meV_per_atom": 65, "band_gap_eV": 0.0, "magnetic_order": "ferromagnetic", "kind_of_order_is_decided_in_this_method": false}, "notes_on_the_results": {"notes": ["Neither spin has a gap at the Fermi level in HSE06.", "The remaining notes are on the crystal's structure and ground state.", "The magnetic order is undecided, since the lowest states are too close to rank with confidence."]}, "run_times": {"this_property": ["HSE06 single point with band energies (9 atoms, 96 k-points, bands at 9 k-points, spin-polarised): 61 s on 16 vCPUs (AMD EPYC).", "HSE06 single point (9 atoms, 96 k-points, spin-polarised): 49 s on 16 vCPUs (AMD EPYC).", "Together these used 29 vCPU-minutes."]}}